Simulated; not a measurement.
{"formula": "Ag2Cr3NbS8", "space_group": "P2/m", "property": "Bader charges", "method": {"name": "r²SCAN, with Bader's analysis of the density", "program": "our DFT code", "known_error": "In our tests on over 100 crystals, our DFT code's and VASP's mean charges of an element differed by 0.01 e in the median, and by about 0.3 e at most, in perchlorates, where our DFT code's match a calculation with all the electrons."}, "notes": ["A Bader charge is not an oxidation state: in a salt it's usually smaller, and in an alloy it also counts how the atoms share the space.", "Our own script averages the atoms' charges, and gives any maximum of the density on a bond between two like atoms of a non-metal or metalloid to those atoms.", "The remaining notes are on the crystal's structure and ground state.", "r²SCAN can choose the wrong magnetic order, or give one to a crystal that really has none."], "caution": "The crystal's structure or ground state is in some doubt; see the notes after the results.", "structure": {"cell": {"a": 6.003, "b": 6.951, "c": 6.559, "beta": 96.86}, "sites": [["Ag", "1a", 0, 0, 0], ["Ag", "1b", 0, 0.5, 0], ["Cr", "1c", 0, 0, 0.5], ["Cr", "2l", 0.5, 0.2507, 0.5], ["Nb", "1f", 0, 0.5, 0.5], ["S", "2m", 0.3091, 0, 0.3019], ["S", "2n", 0.3152, 0.5, 0.2878], ["S", "4o", 0.1974, 0.2456, 0.7144]], "relaxed_in": "r²SCAN", "starting_structure": "a calculated one from the Materials Project"}, "values": {"mean_charges_e": {"Ag": 0.53, "Cr": 1.4, "Nb": 2.08, "S": -0.92}, "mean_basin_volumes_Å3": {"Ag": 19.1, "Cr": 9.5, "Nb": 11.7, "S": 24.2}}, "ground_state": {"method": "r²SCAN", "program": "our DFT code", "energy_above_hull_meV_per_atom": 38, "magnetic_order": "antiferromagnetic"}, "notes_on_the_results": {"notes": ["The remaining notes are on the crystal's structure and ground state.", "Another structure of this formula, one from the Materials Project in space group C2, lies 27 meV per atom below the crystal.", "Without a U, the gap in r²SCAN of a compound with moments on an open d shell can be several times too narrow."]}, "run_times": {"this_property": ["Our DFT code, r²SCAN single point with Bader charges (28 atoms, 80 k-points, spin-polarised): 51 s on 16 vCPUs (Intel Xeon)."]}}